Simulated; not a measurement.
{"formula": "Ti2PdZn3", "space_group": "Cmmm", "property": "Bader charges", "method": {"name": "r²SCAN, with Bader's analysis of the density", "program": "our DFT code", "known_error": "In our tests on over 100 crystals, our DFT code's and VASP's mean charges of an element differed by 0.01 e in the median, and by about 0.3 e at most, in perchlorates, where our DFT code's match a calculation with all the electrons."}, "notes": ["Sites are numbered by element in the order of the structure's list, and are given only where an element's atoms differ by 0.05 e or more.", "A Bader charge is not an oxidation state: in a salt it's usually smaller, and in an alloy it also counts how the atoms share the space.", "Our own script averages the atoms' charges, and gives any maximum of the density on a bond between two like atoms of a non-metal or metalloid to those atoms.", "Electrons between the atoms, as in an electride, count as an atom's unless the density has a maximum there.", "The remaining notes are on the crystal's structure and ground state.", "r²SCAN can give a metal moments that are too large, or that the real one lacks, and can choose the wrong order."], "caution": "The crystal's structure or ground state is in some doubt; see the notes after the results.", "values": {"mean_charges_e": {"Ti": 1.09, "Pd": -0.79, "Zn": -0.47}, "charges_of_unlike_sites_e": {"Ti1": 1.0, "Ti2": 1.36, "Ti3": 1.01, "Zn1": -0.61, "Zn2": -0.39}, "mean_basin_volumes_Å3": {"Ti": 11.9, "Pd": 18.2, "Zn": 15.8}}, "structure": {"cell": {"a": 3.994, "b": 12.12, "c": 7.39}, "sites": [["Ti", "2a", 0, 0, 0], ["Ti", "2d", 0, 0, 0.5], ["Ti", "4i", 0, 0.336, 0], ["Pd", "4j", 0, 0.3414, 0.5], ["Zn", "4l", 0, 0.5, 0.255], ["Zn", "8n", 0, 0.1715, 0.263]], "relaxed_in": "r²SCAN", "starting_structure": "a calculated one from the Alexandria database"}, "ground_state": {"method": "r²SCAN", "program": "our DFT code", "energy_above_hull_meV_per_atom": 65, "magnetic_order": "ferromagnetic", "kind_of_order_is_decided_in_this_method": false}, "notes_on_the_results": {"notes": ["The remaining notes are on the crystal's structure and ground state.", "Another structure of this formula, one from Alexandria in space group Fmmm, lies 11 meV per atom below the crystal.", "The magnetic order is undecided, since the lowest states are too close to rank with confidence."]}, "run_times": {"this_property": ["Our DFT code, r²SCAN single point with Bader charges (12 atoms, 648 k-points, spin-polarised): 84 s on 16 vCPUs (Intel Xeon)."]}}